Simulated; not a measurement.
{"formula": "SrCdBi2", "space_group": "I4/mmm", "property": "Bader charges", "method": {"name": "r²SCAN+rVV10, with Bader's analysis of the density", "program": "our DFT code", "known_error": "In our tests on over 100 crystals, our DFT code's and VASP's mean charges of an element differed by 0.01 e in the median, and by about 0.3 e at most, in perchlorates, where our DFT code's match a calculation with all the electrons."}, "notes": ["Sites are numbered by element in the order of the structure's list, and are given only where an element's atoms differ by 0.05 e or more.", "A Bader charge is not an oxidation state: in a salt it's usually smaller, and in an alloy it also counts how the atoms share the space.", "Our own script averages the atoms' charges, and gives any maximum of the density on a bond between two like atoms of a non-metal or metalloid to those atoms.", "Electrons between the atoms, as in an electride, count as an atom's unless the density has a maximum there.", "The values leave out spin–orbit coupling."], "values": {"mean_charges_e": {"Sr": 1.38, "Cd": 0.15, "Bi": -0.76}, "charges_of_unlike_sites_e": {"Bi1": -0.62, "Bi2": -0.9}, "mean_basin_volumes_Å3": {"Sr": 20.8, "Cd": 23.7, "Bi": 39.6}}, "structure": {"cell": {"a": 4.614, "c": 23.257}, "sites": [["Sr", "4e", 0, 0, 0.1143], ["Cd", "4d", 0, 0.5, 0.25], ["Bi", "4c", 0, 0.5, 0], ["Bi", "4e", 0, 0, 0.3347]], "relaxed_in": "r²SCAN+rVV10", "starting_structure": "a calculated one from the Materials Project"}, "ground_state": {"method": "r²SCAN+rVV10", "program": "our DFT code", "energy_above_hull_meV_per_atom": 0, "magnetic_order": "none"}, "run_times": {"this_property": ["Our DFT code, r²SCAN+rVV10 single point with Bader charges (8 atoms, 512 k-points): 33 s on 4 vCPUs (AMD EPYC)."]}}